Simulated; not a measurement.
{"formula": "Mg8IrCu2", "space_group": "C2/m", "property": "optical response and colour of a metal", "method": {"name": "r²SCAN", "program": "dft", "known_error": "In our tests on 21 metals, its reflectance near 633 nm missed the measured one by 4 percentage points in the median, but by 19 to 28 in copper, TiN and AuAl₂, and in an earlier test by 38 in VN."}, "notes": ["The spectrum is that of independent particles, without local fields or spin–orbit coupling. The free electrons' damping isn't calculated, but taken as 0.1 eV. The transitions between bands are smeared by 0.1 eV, and their lifetimes, which would smooth peaks and dips, are left out.", "A reflectance is a flat surface's at normal incidence, and the colour is that of its mirror reflection in daylight. They and ε are means over polarisations. The film is free-standing and has that mean ε, and the sunlight is AM1.5G. The sphere is far smaller than the wavelength, and a value for a range is a mean over photon energy. The dip is the lowest clear local minimum from 390 to 750 nm, and its place is only rough.", "The lowest plasmon is taken as the first energy at which ε₁ rises through zero with an ε₂ under 2, or under 5 if that zero is sharp. The strongest peak of energy loss can lie far higher. Over 8 eV ε₁ often grazes zero, so the plasmon can be many eV wide, and another zero could have counted. Its energy hasn't been tested against measurement."], "structure": {"cell": {"a": 14.772, "b": 4.482, "c": 6.517, "beta": 112.38}, "sites": [["Mg", "4i", 0.1063, 0, 0.4391], ["Mg", "4i", 0.1667, 0, 0.9309], ["Mg", "4i", 0.3227, 0, 0.7523], ["Mg", "4i", 0.4742, 0, 0.2201], ["Ir", "2a", 0, 0, 0], ["Cu", "4i", 0.3126, 0, 0.3271]], "relaxed_in": "r²SCAN", "starting_structure": "a calculated one from the Alexandria database"}, "values": {"unscreened_plasma_energy_of_free_electrons_eV": 5.45, "least_unscreened_plasma_energy_over_polarisations_eV": 4.63, "polarisation_of_plasmon_and_onset": "in the direction in which the crystal conducts best", "lowest_plasmon_eV": 12.31, "interband_onset_eV": null, "reflectance_percent": {"450 nm": 67, "550 nm": 69, "633 nm": 66, "650 nm": 67}, "permittivity_at_633_nm": {"ε1": -11, "ε2": 16}, "dip_in_reflectance": {"wavelength_nm": 620, "reflectance_percent": 65}, "interband_ε2": {"0.5 eV": 101, "0.75 eV": 69, "1 eV": 44, "1.25 eV": 28, "1.5 eV": 20, "2 eV": 16, "3 eV": 9.0, "5 eV": 2.9}, "plasmonic_quality_−ε1/ε2_at_633_nm": 0.68, "colour_CIELAB": {"L*": 86, "a*": -2, "b*": 1, "C*": 2}, "sunlight_absorbed_by_an_opaque_piece_percent": 25, "daylight_through_a_10_nm_film_percent": 23, "width_of_hyperbolic_range_eV": 0.0, "absorption_of_a_small_sphere_in_water_um2_per_um3": {"400 to 700 nm": 16, "700 to 1350 nm": 3.3}, "mean_interband_ε2_from_800_to_2500_nm": 48}, "ground_state": {"method": "r²SCAN", "program": "dft", "energy_above_hull_meV_per_atom": 71, "magnetic_order": "none"}, "notes_on_the_results": {"notes": ["The free electrons' plasma energy is 5.45 eV (6.0 at 10° from c, 5.7 along b and 4.6 at 12° from a). The plasmon is given for light polarised in the direction in which the crystal conducts best. With the transitions between bands, the lowest plasmon lies at 12.31 eV, where that polarisation's ε₁ rises through zero and ε₂, with the free electrons' part, is 0.57.", "For light polarised in the direction in which the crystal conducts best, the ε₂ of the transitions between bands is already over 1 at 0.3 eV, the lowest energy that is looked at, so no onset is given. A clear window, in which it stays under 1 just above the plasmon, is looked for only where the plasmon lies under 5 eV.", "At 633 nm, by axis, ε is −18 + 16i at 11° from a, −8.9 + 17i along b and −6.0 + 16i at 33° from c. Depending on the polarisation, the reflectance runs from 60 to 74%, a contrast of 14 points.", "The absorption of a small sphere of it in water has no strong, clear peak between 0.5 and 5 eV, but rises to 183 μm² per μm³ by 5 eV. The sphere's plasmon needs ε₁ near −3.5 and a small ε₂."]}, "run_times": {"this_property": ["r²SCAN single point with independent-particle optics (11 atoms, 320 k-points, 80-point k-mesh for the optics, 134 bands, k·p interpolation between the k-points): 33 s on 16 vCPUs (AMD EPYC)."]}}